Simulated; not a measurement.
{"material": "amorphous SiO₂/largely crystalline HfO₂ with an oxide layer of 50% Pr and 50% Zr", "family": "dipole layers between amorphous silica and largely crystalline hafnia", "design": {"dopant": "Zr", "codopant": "Pr", "share": 50}, "added_cations_1e14_per_cm2": {"Pr": 3.63, "Zr": 3.63}, "method": "Learned potentials made this structure. NEP89 quenched the two films, and PET-MAD relaxed them, and then, with every mass set to 25 u, melted the middle of the stack at 5000 K, held it at 3200 K for 4.5 ps, cooled it to 1400 K in 9 ps and then to 100 K, and relaxed it. r²SCAN in our DFT code at 500 eV (PAW, Γ point, dipole correction) then relaxed it for up to 12 steps, towards 0.12 eV/Å. Atoms tagged 0 stayed where the potentials put them, and those tagged 2 moved as one body. The undoped stacks' and crystalline oxides' values were calculated beforehand in our DFT code, with the same PAW files. A threshold shift is the vacuum step of a blank, which is the same stack with a layer of HfO₂, less this stack's. The learned potential is poor for open 4f shells, so it melted La in place of Pr, and only the DFT relaxation tells the two apart. There Pr is trivalent, with its 4f electrons held in the core, so their levels are left out of the gap.", "check_against_measurements": "This method missed its check: for six elements, differences between mean shifts were 0.32 V off, where 0.25 was allowed and predicting no change gives 0.44. That supports a large change's direction, and not its size. The other quantities are unchecked. No measured shift was compared for Pr. No measured shift was compared for Zr.", "limits": "There is no silicon channel, gate metal or fixed charge, and the layer was put at the interface by hand. The potentials have no explicit long-range electrostatics. PET-MAD's energies favour large dipoles more than r²SCAN's do, so it probably exaggerates differences between layers. The slab's free faces can set its gap. The melt's height is fixed by an assumed volume for each oxide, which the added thickness mostly repeats.", "note": "This is one small glass. Its step scatters from glass to glass by 0.6 to 1.2 V, depending on the layer, so only the mean of many is a prediction. A state's shares are as our DFT code divides it among the atoms, and another division would give other shares.", "caution": "Some of these results are doubtful; see the notes after them.", "zero_of_the_shifts": "The blank only adds HfO₂ to HfO₂, which should shift nothing, yet its vacuum step lies 0.26 ± 0.05 V from that of the stack with no layer, for an unknown cause. So the zero of these shifts is unsure by about that much, and those from the blank were mostly more negative than the measured ones.", "threshold_shift_of_all_cells_V": {"mean": -0.477, "standard_error": 0.066, "cells": 127, "mean_from_the_stack_with_no_layer": -0.214}, "r2SCAN": {"vacuum_step_hafnia_less_silica_eV": -0.961, "slab_gap_eV": 4.212, "highest_filled_state_shares": {"Si": 0.0, "O": 0.95, "Hf": 0.04, "Pr": 0.0, "Zr": 0.0}, "lowest_empty_state_shares": {"Si": 0.03, "O": 0.35, "Hf": 0.0, "Pr": 0.01, "Zr": 0.61}, "threshold_shift_V": -0.834, "largest_force_left_eV_per_angstrom": 0.107, "dopants": {"Pr": {"effective_coordination_number": 5.49, "oxygen_bond_angstrom": 2.424, "share_of_its_oxygens_on_Si": 0.42, "share_of_its_oxygens_on_Hf": 0.47}, "Zr": {"effective_coordination_number": 4.95, "oxygen_bond_angstrom": 2.055, "share_of_its_oxygens_on_Si": 0.5, "share_of_its_oxygens_on_Hf": 0.45}}, "Si_O_Si_bridges": 42, "oxygens_on_one_Si": 12, "O_O_bonds": 0}, "structure_from_the_learned_potentials": {"cell_angstrom": [10.5, 10.5, 29.0], "elements": "Si O O Si O O Si O O O O O O O O O O O Si Si O Si O O O O Si Si O O Si O O Si Si O Si O Si Si O O O O Si Si O O O O O O O Si Si O O O Si Si Si O O Si O O O Si O O O Si O O O O Hf O O O O Hf O O O O Hf O O O O O O Hf O Hf O O Hf O O O O Hf Hf Hf Hf Hf O Hf Hf Hf Hf O Hf Hf Hf O Hf O O O O Hf O Hf O O O O O O O O O O Hf O O Hf O Hf O O Pr Zr O O O Zr Zr O O O O Zr O Pr O O O O O Pr Pr O", "tags": "0010011010001101100100001001101110110010011110000110110111001001011101011112112111121122221212222122122211212111212211221112211122121222112221121111111111111111111111", "positions_angstrom": [[9.808, 4.388, 5.918], [6.827, 3.411, 7.712], [7.156, 2.794, 15.98], [0.954, 9.727, 6.365], [6.502, 7.398, 5.369], [4.92, 6.762, 9.794], [2.976, 4.485, 9.096], [2.878, 5.903, 8.274], [8.694, 7.561, 9.686], [0.759, 0.532, 5.379], [5.803, 4.938, 5.921], [9.678, 7.114, 7.373], [5.917, 2.936, 12.234], [2.59, 9.633, 11.278], [9.866, 4.404, 7.532], [2.863, 8.188, 9.227], [7.738, 1.388, 11.406], [4.779, 7.23, 7.206], [6.358, 0.833, 6.353], [9.198, 1.56, 10.667], [8.28, 4.0, 5.523], [10.03, 7.358, 5.81], [0.396, 3.266, 5.425], [7.738, 0.859, 7.252], [6.59, 4.454, 10.108], [0.888, 8.255, 5.684], [6.811, 3.658, 6.115], [9.771, 6.721, 10.612], [1.033, 3.066, 13.196], [4.859, 0.7, 7.069], [10.44, 4.077, 9.024], [5.456, 5.8, 12.251], [1.058, 5.324, 14.517], [3.263, 0.778, 7.504], [5.87, 3.484, 9.004], [3.399, 4.808, 10.657], [3.914, 7.117, 8.549], [10.159, 9.804, 7.387], [1.721, 3.86, 14.426], [6.037, 6.415, 6.564], [4.265, 3.652, 8.53], [10.338, 1.218, 11.763], [3.161, 7.156, 11.717], [1.548, 3.704, 9.001], [4.294, 6.085, 11.158], [0.844, 1.93, 6.23], [7.196, 6.24, 7.723], [6.655, 10.052, 5.372], [10.175, 5.834, 5.243], [8.114, 7.433, 15.135], [10.399, 5.481, 9.804], [2.39, 1.992, 6.793], [0.633, 7.683, 10.896], [3.34, 0.521, 10.768], [7.415, 8.677, 5.766], [8.806, 6.075, 11.764], [9.554, 3.012, 9.953], [3.242, 0.78, 9.164], [9.21, 0.554, 7.899], [8.287, 7.394, 8.141], [1.177, 1.567, 12.618], [6.299, 2.237, 5.508], [8.869, 8.301, 5.122], [2.22, 8.124, 10.749], [10.222, 1.77, 7.43], [7.963, 3.981, 13.807], [5.916, 2.005, 9.657], [6.114, 1.69, 11.226], [7.6, 8.695, 7.409], [9.163, 0.452, 9.494], [2.43, 9.941, 7.033], [8.534, 3.4, 15.256], [9.467, 2.008, 15.245], [0.968, 3.53, 18.237], [7.971, 3.482, 18.321], [6.189, 9.157, 23.867], [6.159, 4.197, 17.66], [2.626, 0.333, 20.136], [2.69, 9.16, 23.869], [9.717, 2.888, 19.901], [9.637, 8.133, 20.085], [9.715, 9.646, 18.598], [7.829, 0.556, 18.156], [4.435, 6.754, 21.864], [2.487, 1.603, 11.632], [0.867, 0.791, 18.089], [4.434, 2.756, 23.441], [9.687, 6.718, 23.826], [0.937, 9.479, 22.055], [2.687, 3.905, 23.878], [6.103, 9.073, 16.643], [6.185, 1.464, 23.811], [6.006, 2.852, 19.457], [2.688, 0.094, 22.335], [0.929, 1.508, 21.856], [6.189, 0.095, 22.338], [4.433, 1.504, 21.855], [9.28, 4.517, 16.186], [9.688, 0.098, 22.341], [9.689, 9.162, 23.873], [9.59, 5.555, 20.123], [4.438, 9.477, 22.05], [7.938, 1.508, 21.859], [4.439, 8.01, 23.445], [0.989, 1.954, 19.727], [7.889, 1.901, 19.691], [0.935, 2.756, 23.446], [2.921, 3.999, 17.661], [6.182, 3.905, 23.868], [0.721, 6.937, 19.703], [7.849, 6.976, 19.716], [9.717, 4.412, 18.318], [7.94, 8.011, 23.446], [4.504, 3.033, 16.968], [6.185, 5.345, 22.344], [2.686, 5.346, 22.351], [4.544, 6.648, 19.755], [1.788, 2.902, 15.771], [0.938, 8.012, 23.45], [9.685, 1.466, 23.816], [6.277, 5.601, 20.294], [8.023, 8.548, 18.325], [1.119, 8.634, 18.606], [9.687, 5.348, 22.352], [7.94, 6.756, 21.863], [6.486, 7.099, 16.063], [4.576, 0.392, 18.254], [6.245, 0.38, 20.252], [7.938, 4.23, 22.058], [7.941, 9.479, 22.053], [4.083, 8.31, 18.592], [2.688, 6.717, 23.822], [9.692, 0.394, 20.165], [2.683, 1.463, 23.806], [0.936, 4.232, 22.063], [6.19, 6.715, 23.816], [6.144, 9.521, 18.628], [4.49, 5.111, 18.468], [4.433, 4.228, 22.053], [7.935, 2.759, 23.445], [9.685, 3.907, 23.878], [4.494, 1.666, 19.789], [2.907, 2.874, 19.52], [0.933, 6.759, 21.868], [3.703, 9.648, 14.462], [0.726, 0.916, 15.902], [4.785, 7.559, 14.877], [3.281, 4.306, 14.113], [1.41, 0.585, 13.909], [3.185, 6.295, 14.935], [2.756, 9.829, 18.274], [2.641, 5.714, 16.704], [0.009, 6.273, 17.904], [5.508, 0.673, 14.63], [7.139, 6.123, 17.862], [7.192, 4.796, 12.007], [2.031, 7.865, 14.787], [5.232, 2.997, 14.574], [5.758, 5.181, 15.829], [4.889, 0.551, 11.404], [6.155, 8.075, 20.012], [2.584, 6.057, 20.133], [2.508, 10.345, 16.318], [10.315, 6.897, 15.633], [7.551, 0.276, 15.747], [9.909, 9.929, 16.407]]}, "structure_after_r2SCAN": {"cell_angstrom": [10.5, 10.5, 29.0], "elements": "Si O O Si O O Si O O O O O O O O O O O Si Si O Si O O O O Si Si O O Si O O Si Si O Si O Si Si O O O O Si Si O O O O O O O Si Si O O O Si Si Si O O Si O O O Si O O O Si O O O O Hf O O O O Hf O O O O Hf O O O O O O Hf O Hf O O Hf O O O O Hf Hf Hf Hf Hf O Hf Hf Hf Hf O Hf Hf Hf O Hf O O O O Hf O Hf O O O O O O O O O O Hf O O Hf O Hf O O Pr Zr O O O Zr Zr O O O O Zr O Pr O O O O O Pr Pr O", "tags": "0010011010001101100100001001101110110010011110000110110111001001011101011112112111121122221212222122122211212111212211221112211122121222112221121111111111111111111111", "positions_angstrom": [[9.808, 4.388, 5.918], [6.827, 3.411, 7.712], [6.814, 3.362, 15.725], [0.954, 9.727, 6.365], [6.502, 7.398, 5.369], [4.871, 6.809, 9.832], [2.963, 4.483, 9.091], [2.878, 5.903, 8.274], [8.687, 7.636, 9.66], [0.759, 0.532, 5.379], [5.803, 4.938, 5.921], [9.678, 7.114, 7.373], [5.87, 3.159, 12.077], [2.589, 9.738, 11.235], [9.866, 4.404, 7.532], [2.863, 8.212, 9.206], [7.69, 1.477, 11.439], [4.779, 7.23, 7.206], [6.358, 0.833, 6.353], [9.108, 1.644, 10.623], [8.28, 4.0, 5.523], [10.03, 7.358, 5.81], [0.396, 3.266, 5.425], [7.738, 0.859, 7.252], [6.528, 4.601, 9.964], [0.888, 8.255, 5.684], [6.811, 3.658, 6.115], [9.792, 6.832, 10.585], [0.859, 3.464, 12.73], [4.859, 0.7, 7.069], [10.418, 4.136, 9.035], [5.346, 5.896, 12.262], [0.609, 5.831, 13.903], [3.263, 0.778, 7.504], [5.858, 3.51, 8.977], [3.35, 4.84, 10.649], [3.914, 7.117, 8.549], [10.159, 9.804, 7.387], [1.368, 4.413, 13.961], [6.037, 6.415, 6.564], [4.265, 3.652, 8.53], [10.303, 1.313, 11.641], [3.05, 7.215, 11.721], [1.52, 3.73, 9.007], [4.189, 6.135, 11.167], [0.844, 1.93, 6.23], [7.196, 6.24, 7.723], [6.655, 10.052, 5.372], [10.175, 5.834, 5.243], [7.739, 8.157, 14.836], [10.381, 5.556, 9.795], [2.39, 1.992, 6.793], [0.616, 7.822, 10.825], [3.325, 0.629, 10.742], [7.415, 8.677, 5.766], [8.811, 6.277, 11.745], [9.462, 3.095, 9.906], [3.25, 0.817, 9.137], [9.21, 0.554, 7.899], [8.287, 7.394, 8.141], [1.104, 1.903, 12.401], [6.299, 2.237, 5.508], [8.869, 8.301, 5.122], [2.198, 8.241, 10.712], [10.222, 1.77, 7.43], [7.706, 4.432, 13.592], [5.955, 2.048, 9.639], [6.073, 1.817, 11.231], [7.6, 8.695, 7.409], [9.083, 0.497, 9.486], [2.43, 9.941, 7.033], [8.202, 3.954, 15.072], [9.136, 2.602, 14.985], [0.473, 4.328, 17.836], [7.479, 4.285, 17.991], [5.635, 10.041, 23.493], [5.662, 5.001, 17.364], [2.1, 1.22, 19.822], [2.136, 10.044, 23.495], [9.235, 3.721, 19.55], [9.073, 8.948, 19.706], [9.178, 10.428, 18.254], [7.319, 1.338, 17.79], [3.881, 7.638, 21.49], [2.448, 1.778, 11.477], [0.393, 1.58, 17.757], [3.879, 3.641, 23.067], [9.133, 7.602, 23.452], [0.383, 10.363, 21.682], [2.133, 4.789, 23.504], [5.509, 9.79, 16.227], [5.63, 2.348, 23.438], [5.504, 3.676, 19.122], [2.133, 0.978, 21.961], [0.375, 2.393, 21.482], [5.635, 0.979, 21.965], [3.879, 2.388, 21.481], [8.907, 5.171, 15.882], [9.134, 0.983, 21.968], [9.135, 10.046, 23.499], [9.051, 6.398, 19.762], [3.884, 10.361, 21.676], [7.383, 2.392, 21.485], [3.885, 8.895, 23.071], [0.513, 2.808, 19.346], [7.401, 2.701, 19.326], [0.38, 3.641, 23.072], [2.42, 4.768, 17.169], [5.628, 4.789, 23.494], [0.184, 7.743, 19.345], [7.307, 7.809, 19.344], [9.229, 5.209, 18.001], [7.386, 8.895, 23.072], [4.065, 3.824, 16.58], [5.631, 6.229, 21.971], [2.132, 6.23, 21.977], [3.999, 7.444, 19.373], [1.366, 3.563, 15.38], [0.384, 8.897, 23.077], [9.131, 2.35, 23.442], [5.72, 6.419, 19.906], [7.462, 9.36, 17.93], [0.602, 9.445, 18.361], [9.133, 6.232, 21.978], [7.386, 7.641, 21.49], [6.084, 7.787, 15.686], [4.042, 1.192, 17.908], [5.719, 1.199, 19.872], [7.384, 5.115, 21.684], [7.387, 10.364, 21.679], [3.564, 9.099, 18.25], [2.133, 7.602, 23.448], [9.122, 1.234, 19.787], [2.129, 2.347, 23.432], [0.382, 5.116, 21.69], [5.636, 7.599, 23.442], [5.6, 10.321, 18.251], [3.938, 5.964, 18.008], [3.878, 5.112, 21.679], [7.381, 3.643, 23.072], [9.13, 4.792, 23.504], [3.987, 2.505, 19.413], [2.423, 3.712, 19.092], [0.379, 7.644, 21.494], [3.551, 10.325, 14.493], [0.36, 1.541, 15.628], [4.36, 8.112, 14.478], [2.928, 4.882, 13.704], [1.312, 1.099, 13.78], [2.682, 6.976, 14.29], [2.236, 10.6, 18.058], [2.116, 6.395, 16.091], [-0.455, 7.06, 17.527], [5.166, 1.422, 14.337], [6.654, 6.916, 17.528], [7.142, 5.067, 11.811], [1.49, 8.475, 14.258], [4.965, 3.758, 14.244], [5.562, 5.819, 15.466], [4.844, 0.686, 11.405], [5.614, 8.898, 19.64], [2.043, 6.871, 19.774], [2.056, 10.925, 16.123], [9.969, 7.434, 15.196], [7.179, 0.954, 15.451], [9.481, 10.606, 16.11]]}, "notes_on_the_results": {"known_limit": "Where our DFT code holds a lanthanide's 4f shell in the core, it uses pslibrary's PAW files with an added f projector. That projector was set by agreement with VASP, so a repeat in VASP isn't wholly independent. "}, "run_times": ["melt and quench of 2 cells with the learned potential PET-MAD, 64 runs (166 atoms): 2,256 to 5,454 s each on 4 vCPUs (AMD EPYC, Intel Xeon).", "r²SCAN relaxation in our DFT code, 128 runs (166 atoms): 138 to 1,035 s each on 16 vCPUs (AMD EPYC, Intel Xeon).", "HSE06 single point in our DFT code, 4 runs (166 atoms): 427 to 1,024 s each on 16 vCPUs (AMD EPYC, Intel Xeon)."]}